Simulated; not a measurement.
{"formula": "Au5Bi", "space_group": "Cmmm", "property": "electric field gradients and quadrupole couplings", "method": {"name": "r²SCAN", "program": "dft", "known_error": "These runs use's own PAW data, which differ from the ground state's."}, "notes": ["Spin–orbit coupling is left out, which can move the gradients at and beside Au and Bi. In our tests it moved some heavy elements' by next to nothing, and Bi's in Bi₂Se₃ by over half."], "caution": "Some of these results are doubtful; see the notes after them.", "values": {"sites": {"Au1": {"Vzz_1e21_V_per_m2": -6.08, "asymmetry": 0.86, "isotope": "197Au", "quadrupole_coupling_size_MHz": 80.5, "highest_NQR_line_MHz": 44.9}, "Au2": {"Vzz_1e21_V_per_m2": -4.56, "asymmetry": 0.01, "isotope": "197Au", "quadrupole_coupling_size_MHz": 60.4, "highest_NQR_line_MHz": 30.2}, "Au3": {"Vzz_1e21_V_per_m2": -4.79, "asymmetry": 0.37, "isotope": "197Au", "quadrupole_coupling_size_MHz": 63.3, "highest_NQR_line_MHz": 32.4}, "Bi": {"Vzz_1e21_V_per_m2": 7.67, "asymmetry": 0.36, "Vzz_axis": "along b", "isotope": "209Bi", "quadrupole_coupling_size_MHz": 78.3, "highest_NQR_line_MHz": 12.9}}}, "structure": {"cell": {"a": 4.464, "b": 12.425, "c": 4.212}, "sites": [["Au", "2a", 0, 0, 0], ["Au", "4i", 0, 0.324, 0], ["Au", "4j", 0, 0.1692, 0.5], ["Bi", "2c", 0.5, 0, 0.5]], "relaxed_in": "r²SCAN", "starting_structure": "a calculated one from the Alexandria database"}, "ground_state": {"method": "r²SCAN", "program": "dft", "energy_above_hull_meV_per_atom": 89, "magnetic_order": "none"}, "notes_on_the_results": {"notes": ["The gradients are for atoms at rest. Vzz is the tensor's principal value of largest size. A coupling is the size of eQVzz/h, for the isotope's tabulated quadrupole moment Q (Stone, IAEA, INDC(NDS)-0833, 2021, and for Bi arXiv:2503.19488). A site's number counts its element's sites in the structure's order.", "At Bi, a coarser mesh of k-points changes the gradient by 21%.", "By Löwdin's projections in the DFT code, Bi's p orbital along the axis of Vzz holds 1.08 electrons, and the two across it 1.12 each on average. These counts move charge from anions to cations, so they compare only between sites with like neighbours, and to about 0.03 electron. In our tests an imbalance of under 0.2 electron followed the gradient poorly.", "The gradient at Au1, Au2 and Au3 is less sure than the known error says. Those of linear gold(I) were 11 to 38% too small, and those of square-planar gold(III) up to 1.9 mm/s off, most of all where the measured one is near zero.", "At Au1, Au2 and Au3, a coarser mesh of k-points may change the gradient by up to a quarter, or by 0.04 × 10²¹ V/m² where it is small.", "Where the asymmetry is near 1, Vzz's sign and axis say little."]}, "run_times": {"this_property": ["r²SCAN single point with electric field gradients (6 atoms, 3,600 k-points): 2.0 min on 4 vCPUs (Intel Xeon).", "r²SCAN single point with electric field gradients on a coarser k-mesh as a check (6 atoms, 1,500 k-points): 49 s on 4 vCPUs (Intel Xeon).", "r²SCAN single point (6 atoms, 768 k-points): 24 s on 4 vCPUs (AMD EPYC).", "Together these used 13 vCPU-minutes."]}}